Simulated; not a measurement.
{"formula": "Li2UPuF8", "space_group": "I-4", "property": "Bader charges", "method": {"name": "r²SCAN+U (U = 1 eV on uranium and 1 eV on Pu), with Bader's analysis of the density", "program": "our DFT code", "known_error": "In our tests on over 100 crystals, our DFT code's and VASP's mean charges of an element differed by 0.01 e in the median, and by about 0.3 e at most, in perchlorates, where our DFT code's match a calculation with all the electrons."}, "notes": ["A Bader charge is not an oxidation state: in a salt it's usually smaller, and in an alloy it also counts how the atoms share the space.", "Our own script averages the atoms' charges, and gives any maximum of the density on a bond between two like atoms of a non-metal or metalloid to those atoms.", "The values leave out spin–orbit coupling.", "The remaining notes are on the crystal's structure and ground state.", "The ground state's moments on uranium and plutonium are the spins alone, without the orbital moments that spin–orbit coupling brings. The real moments on uranium and plutonium, and their order, may be quite different, or they may vanish.", "In our tests on UO₂, CeO₂ and CeF₃, the gap in r²SCAN+U was about 1 to 3 eV too narrow (against the measured gaps in Chen and Kaltsoyannis, J. Phys. Chem. C 126, 11426, 2022; Lukens et al., Chemical Science, 2023; and Itoh et al., Journal of Luminescence, 2009).", "r²SCAN+U can choose the wrong magnetic order, or give one to a crystal that really has none."], "caution": "The crystal's structure or ground state is in some doubt; see the notes after the results.", "structure": {"cell": {"a": 5.289, "c": 11.542}, "sites": [["Li", "2a", 0, 0, 0], ["Li", "2c", 0, 0.5, 0.25], ["U", "2b", 0, 0, 0.5], ["Pu", "2d", 0, 0.5, 0.75], ["F", "8g", 0.1576, 0.229, 0.3301], ["F", "8g", 0.1532, 0.7306, 0.9174]], "relaxed_in": "r²SCAN+U (U = 1 eV on uranium and 1 eV on Pu)", "starting_structure": "a calculated one from the Alexandria database"}, "values": {"mean_charges_e": {"Li": 0.92, "U": 2.4, "Pu": 2.35, "F": -0.82}, "mean_basin_volumes_Å3": {"Li": 3.1, "U": 18.5, "Pu": 17.3, "F": 14.9}}, "ground_state": {"method": "r²SCAN+U", "program": "our DFT code", "energy_above_hull_meV_per_atom": 48, "magnetic_order": "ferrimagnetic", "kind_of_order_is_decided_in_this_method": false}, "notes_on_the_results": {"notes": ["The remaining notes are on the crystal's structure and ground state.", "The magnetic order is undecided, since the lowest states are too close to rank with confidence.", "An order of the f orbitals shifts atoms by up to 0.03 Å, which is averaged out in the structure that is given."]}, "run_times": {"this_property": ["Our DFT code, r²SCAN+U single point with Bader charges (12 atoms, 288 k-points, spin-polarised): 75 s on 16 vCPUs (AMD EPYC)."]}}